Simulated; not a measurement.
{"formula": "YSc3C2Te2", "space_group": "P3m1", "property": "band gap", "method": {"name": "HSE06, without phonons or spin–orbit coupling, but for the values that name the coupling", "program": "dft", "known_error": "In our tests HSE06 closed several narrow gaps, of up to 0.3 eV, and an optical one of 0.75 eV. A zero can also be false where the real crystal has a lower symmetry."}, "notes": ["The calculation keeps the crystal's symmetry, so it could miss a gap that needs orbitals or charges to order, or atoms to pair."], "values": {"band_gap_eV": 0.0, "band_gap_with_spin_orbit_eV": 0.0}, "structure": {"cell": {"a": 3.663, "c": 13.293}, "sites": [["Y", "1a", 0, 0, 0], ["Sc", "1a", 0, 0, 0.325], ["Sc", "1b", "1/3", "2/3", 0.5014], ["Sc", "1b", "1/3", "2/3", 0.8111], ["C", "1c", "2/3", "1/3", 0.4134], ["C", "1c", "2/3", "1/3", 0.9005], ["Te", "1a", 0, 0, 0.6564], ["Te", "1b", "1/3", "2/3", 0.1712]], "relaxed_in": "r²SCAN", "starting_structure": "a calculated one from the Open Quantum Materials Database"}, "ground_state": {"method": "r²SCAN", "program": "dft", "energy_above_hull_meV_per_atom": 48, "band_gap_eV": 0.0, "band_gap_with_spin_orbit_eV": 0.0, "magnetic_order": "none"}, "notes_on_the_results": {"notes": ["When HSE06 is made self-consistent with spin–orbit coupling, there is still no gap."]}, "run_times": {"this_property": ["HSE06 single point with band energies (8 atoms, 144 k-points, bands at 1 k-point): 25 s on 16 vCPUs (AMD EPYC).", "r²SCAN+SOC single point with band energies (8 atoms, 225 k-points, with a search for the band edges over many further k-points): 25 s on 16 vCPUs (AMD EPYC).", "HSE06+SOC single point (8 atoms, 144 k-points): 2.2 min on 16 vCPUs (AMD EPYC).", "Together these used 49 vCPU-minutes."]}}